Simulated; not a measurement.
{"material": "amorphous SiO₂/largely crystalline HfO₂ with an oxide layer of 50% Dy and 50% La, at 3.6×10¹⁴ cations/cm²", "family": "thinner and thicker dipole layers between amorphous silica and largely crystalline hafnia", "design": {"dopant": "La", "codopant": "Dy", "share": 50, "cations": 4}, "added_cations_1e14_per_cm2": {"Dy": 1.81, "La": 1.81}, "method": "Learned potentials made this structure. NEP89 quenched the two films, and PET-MAD relaxed them, and then, with every mass set to 25 u, melted the middle of the stack at 5000 K, held it at 3200 K for 4.5 ps, cooled it to 1400 K in 9 ps and then to 100 K, and relaxed it. r²SCAN in our DFT code at 500 eV (PAW, Γ point, dipole correction) then relaxed it for up to 12 steps, towards 0.12 eV/Å. Atoms tagged 0 stayed where the potentials put them, and those tagged 2 moved as one body. The undoped stacks' and crystalline oxides' values were calculated beforehand in our DFT code, with the same PAW files. A threshold shift is the vacuum step of a blank, which is the same stack with a layer of HfO₂, less this stack's. The learned potential is poor for open 4f shells, so it melted Y in place of Dy, and only the DFT relaxation tells the two apart. There Dy is trivalent, with its 4f electrons held in the core, so their levels are left out of the gap. The blank's layer has as many cations as this one. What HSE06 adds to the blank is taken from a blank with eight. No cell was tested for whether bonds still join the silica to the hafnia.", "check_against_measurements": "At this dose the method failed its check. With La, Al and Y, mean shifts from the blank were 0.165 V off, where predicting no shift gives 0.166, though the three came out in the measured order. From the stack with no layer, which wasn't the check's zero, they were 0.05 V off. The measured values were interpolated or scaled from other doses, and the other elements and quantities are unchecked at this one. Measured with Dy alone, in other stacks: about −0.25 V from a 1 nm cap, of which an unknown share reached the interface (Van Elshocht et al., Journal of Vacuum Science and Technology B 27, 209, 2009). Measured with La alone, in other stacks: −55 mV for each 10¹⁴/cm² (Suarez-Segovia et al., IEEE Electron Device Letters), and −0.35 V from a cap of unknown dose (Sato et al., VLSI Symposium 2008).", "limits": "There is no silicon channel, gate metal or fixed charge, and the layer was put at the interface by hand. The potentials have no explicit long-range electrostatics. PET-MAD's energies favour large dipoles more than r²SCAN's do, so it probably exaggerates differences between layers. The slab's free faces can set its gap. The melt's height is fixed by an assumed volume for each oxide, which the added thickness mostly repeats.", "note": "This is one small glass. Its step scatters from glass to glass by 0.6 to 1.2 V, depending on the layer, so only the mean of many is a prediction. A state's shares are as our DFT code divides it among the atoms, and another division would give other shares.", "caution": "Some of these results are doubtful; see the notes after them.", "zero_of_the_shifts": "The blank only adds HfO₂ to HfO₂, which should shift nothing, yet its vacuum step lies 0.21 ± 0.05 V from that of the stack with no layer, for an unknown cause. So the zero of these shifts is unsure by about that much, and those from the blank were mostly more negative than the measured ones.", "threshold_shift_of_all_cells_V": {"mean": -0.312, "standard_error": 0.072, "cells": 128, "mean_from_the_stack_with_no_layer": -0.099}, "r2SCAN": {"vacuum_step_hafnia_less_silica_eV": -1.171, "slab_gap_eV": 4.071, "highest_filled_state_shares": {"Si": 0.0, "O": 0.95, "Hf": 0.05, "La": 0.0, "Dy": 0.0}, "lowest_empty_state_shares": {"Si": 0.02, "O": 0.54, "Hf": 0.27, "La": 0.08, "Dy": 0.09}, "threshold_shift_V": -0.636, "largest_force_left_eV_per_angstrom": 0.1, "dopants": {"Dy": {"effective_coordination_number": 4.58, "oxygen_bond_angstrom": 2.264, "share_of_its_oxygens_on_Si": 0.18, "share_of_its_oxygens_on_Hf": 0.82}, "La": {"effective_coordination_number": 5.39, "oxygen_bond_angstrom": 2.411, "share_of_its_oxygens_on_Si": 0.6, "share_of_its_oxygens_on_Hf": 0.6}}, "Si_O_Si_bridges": 41, "oxygens_on_one_Si": 14, "O_O_bonds": 0}, "structure_from_the_learned_potentials": {"cell_angstrom": [10.5, 10.5, 28.0], "elements": "Si O O Si O O Si O O O O O O O O O O O Si Si O Si O O O O Si Si O O Si O O Si Si O Si O Si Si O O O O Si Si O O O O O O O Si Si O O O Si Si Si O O Si O O O Si O O O Si O Hf Hf O Hf O O O Hf O O Hf O O O O O O Hf Hf Hf O O O O Hf O Hf Hf O O Hf Hf O O Hf O Hf Hf O Hf O Hf O Hf O O O O O Hf O O Hf O O O Hf O O O O O O O O O O O Hf O Hf La O O La Dy Dy O O O O", "tags": "1101100101110010011011110110010001000101000001111001001000110110100010101112221221122122211212112222111212211222211211112211221211212112212211121111111111", "positions_angstrom": [[2.659, 9.664, 11.019], [8.231, 7.051, 9.749], [6.627, 9.704, 5.46], [9.422, 2.335, 11.948], [6.63, 5.056, 13.082], [6.718, 4.893, 7.654], [4.509, 2.993, 8.367], [5.926, 2.829, 9.104], [7.6, 8.615, 7.752], [9.988, 2.591, 10.473], [3.78, 5.919, 12.56], [7.625, 8.929, 12.783], [5.556, 5.339, 5.317], [1.045, 4.351, 5.978], [3.898, 9.859, 9.972], [8.348, 3.036, 8.317], [1.243, 9.675, 5.591], [7.171, 4.572, 10.392], [9.559, 6.375, 10.399], [0.204, 8.68, 6.367], [5.381, 7.722, 11.904], [6.334, 9.037, 11.79], [2.704, 0.272, 12.197], [0.269, 7.453, 10.194], [4.457, 6.346, 7.436], [10.404, 2.996, 13.083], [3.932, 7.059, 11.451], [7.862, 9.688, 6.537], [9.864, 2.401, 6.28], [9.922, 5.038, 9.577], [4.021, 10.445, 8.477], [7.293, 3.114, 5.869], [2.915, 6.08, 5.344], [0.41, 3.728, 9.755], [3.371, 5.82, 8.499], [4.822, 3.277, 6.788], [7.117, 3.914, 8.898], [9.401, 0.733, 12.171], [1.555, 5.878, 6.233], [6.75, 3.996, 11.894], [3.652, 4.265, 8.916], [3.831, 10.454, 5.356], [1.917, 5.953, 7.814], [3.85, 1.557, 8.566], [6.113, 4.17, 6.315], [2.479, 0.225, 13.848], [9.345, 6.154, 12.004], [0.648, 5.893, 13.929], [6.667, 9.161, 10.21], [1.891, 1.73, 6.209], [5.171, 9.845, 7.495], [1.573, 4.14, 10.768], [8.015, 0.734, 7.025], [0.844, 2.901, 6.714], [9.803, 6.677, 13.478], [9.223, 9.119, 5.859], [2.683, 10.059, 7.641], [0.941, 3.118, 8.327], [0.157, 8.942, 9.561], [7.886, 8.583, 9.342], [2.395, 0.167, 6.154], [3.686, 6.634, 9.889], [8.669, 6.684, 14.661], [8.362, 2.306, 6.846], [1.256, 9.874, 10.26], [4.749, 7.971, 5.437], [0.517, 7.113, 5.976], [4.431, 6.442, 5.822], [9.157, 9.498, 9.806], [0.293, 8.938, 7.974], [7.9, 2.855, 12.181], [5.069, 9.499, 5.896], [8.185, 8.662, 18.058], [5.523, 1.978, 18.396], [5.084, 1.561, 13.035], [3.76, 9.078, 20.864], [4.877, 7.329, 21.153], [6.242, 0.326, 22.625], [6.516, 7.044, 16.454], [3.758, 5.583, 20.864], [4.875, 0.328, 21.15], [5.282, 7.399, 18.871], [0.061, 2.284, 17.013], [7.541, 9.072, 22.253], [3.76, 2.08, 20.862], [10.011, 7.165, 19.105], [9.01, 5.575, 20.864], [6.286, 2.072, 20.666], [8.685, 0.322, 22.675], [7.381, 2.628, 17.689], [0.963, 5.801, 18.517], [2.292, 9.076, 22.257], [8.575, 7.025, 16.664], [3.436, 3.83, 22.676], [5.3, 4.617, 16.459], [5.157, 3.898, 19.037], [8.685, 3.821, 22.674], [4.875, 3.831, 21.15], [8.69, 7.324, 22.681], [7.537, 2.072, 22.251], [9.247, 9.841, 13.466], [6.427, 0.272, 17.126], [10.142, 8.414, 16.386], [2.289, 2.078, 22.252], [9.123, 3.788, 17.442], [0.993, 3.829, 22.626], [9.012, 9.072, 20.864], [6.319, 9.119, 18.478], [5.32, 3.151, 11.921], [10.129, 7.324, 21.156], [10.125, 3.824, 21.151], [1.04, 9.067, 20.673], [7.54, 5.573, 22.253], [3.431, 1.538, 14.131], [7.484, 1.518, 15.908], [3.441, 7.331, 22.683], [0.069, 8.881, 18.28], [10.398, 3.884, 19.038], [1.69, 7.592, 17.834], [5.035, 0.179, 19.122], [6.288, 9.07, 20.669], [6.248, 7.324, 22.627], [3.329, 3.942, 16.347], [3.751, 2.174, 17.433], [6.243, 3.827, 22.625], [2.289, 5.579, 22.256], [10.403, 8.23, 13.418], [1.036, 2.072, 20.668], [8.77, 3.15, 15.515], [0.098, 2.232, 14.981], [6.288, 5.574, 20.668], [10.191, 5.538, 16.918], [1.038, 5.572, 20.671], [1.784, 3.298, 15.174], [2.347, 4.446, 17.943], [3.436, 0.33, 22.675], [9.009, 2.071, 20.861], [0.915, 0.504, 14.249], [0.998, 7.323, 22.632], [0.994, 0.328, 22.626], [0.188, 0.269, 18.912], [5.955, 5.589, 18.159], [8.941, 0.477, 15.078], [10.126, 0.323, 21.151], [2.089, 4.365, 12.907], [3.318, 5.67, 15.212], [2.918, 9.356, 14.538], [1.743, 7.558, 15.288], [1.496, 2.118, 18.552], [5.513, 6.007, 14.592], [7.896, 5.411, 17.933], [5.572, 10.368, 12.266], [2.801, 8.216, 11.698], [6.189, 1.906, 14.565]]}, "structure_after_r2SCAN": {"cell_angstrom": [10.5, 10.5, 28.0], "elements": "Si O O Si O O Si O O O O O O O O O O O Si Si O Si O O O O Si Si O O Si O O Si Si O Si O Si Si O O O O Si Si O O O O O O O Si Si O O O Si Si Si O O Si O O O Si O O O Si O Hf Hf O Hf O O O Hf O O Hf O O O O O O Hf Hf Hf O O O O Hf O Hf Hf O O Hf Hf O O Hf O Hf Hf O Hf O Hf O Hf O O O O O Hf O O Hf O O O Hf O O O O O O O O O O O Hf O Hf La O O La Dy Dy O O O O", "tags": "1101100101110010011011110110010001000101000001111001001000110110100010101112221221122122211212112222111212211222211211112211221211212112212211121111111111", "positions_angstrom": [[2.694, 9.6, 11.013], [8.186, 7.005, 9.702], [6.627, 9.704, 5.46], [9.361, 2.21, 11.807], [6.509, 4.823, 13.074], [6.718, 4.893, 7.654], [4.509, 2.993, 8.367], [5.937, 2.809, 9.069], [7.6, 8.615, 7.752], [9.958, 2.542, 10.366], [3.758, 5.839, 12.539], [7.707, 8.758, 12.657], [5.556, 5.339, 5.317], [1.045, 4.351, 5.978], [3.906, 9.836, 9.962], [8.348, 3.036, 8.317], [1.243, 9.675, 5.591], [7.113, 4.538, 10.404], [9.509, 6.311, 10.328], [0.204, 8.68, 6.367], [5.427, 7.568, 11.892], [6.364, 8.896, 11.768], [2.822, 0.213, 12.204], [0.236, 7.381, 10.164], [4.457, 6.346, 7.436], [10.336, 2.863, 12.942], [3.949, 6.983, 11.443], [7.862, 9.688, 6.537], [9.864, 2.401, 6.28], [9.841, 5.001, 9.459], [4.021, 10.445, 8.477], [7.293, 3.114, 5.869], [2.915, 6.08, 5.344], [0.35, 3.727, 9.708], [3.371, 5.82, 8.499], [4.822, 3.277, 6.788], [7.117, 3.914, 8.898], [9.387, 0.608, 11.999], [1.555, 5.878, 6.233], [6.665, 3.822, 11.84], [3.652, 4.265, 8.916], [3.831, 10.454, 5.356], [1.917, 5.953, 7.814], [3.85, 1.557, 8.566], [6.113, 4.17, 6.315], [2.452, 0.099, 13.86], [9.271, 6.002, 11.906], [0.515, 5.681, 13.864], [6.629, 9.101, 10.184], [1.891, 1.73, 6.209], [5.171, 9.845, 7.495], [1.483, 4.204, 10.719], [8.015, 0.734, 7.025], [0.844, 2.901, 6.714], [9.709, 6.509, 13.385], [9.223, 9.119, 5.859], [2.683, 10.059, 7.641], [0.941, 3.118, 8.327], [0.148, 8.883, 9.56], [7.867, 8.546, 9.332], [2.395, 0.167, 6.154], [3.687, 6.632, 9.877], [8.534, 6.52, 14.518], [8.362, 2.306, 6.846], [1.259, 9.778, 10.312], [4.749, 7.971, 5.437], [0.517, 7.113, 5.976], [4.431, 6.442, 5.822], [9.149, 9.432, 9.817], [0.293, 8.938, 7.974], [7.831, 2.69, 12.044], [5.069, 9.499, 5.896], [8.165, 8.443, 17.9], [5.432, 1.55, 18.145], [4.898, 1.378, 12.882], [3.675, 8.692, 20.589], [4.792, 6.943, 20.878], [6.157, -0.06, 22.35], [6.407, 7.194, 16.389], [3.673, 5.197, 20.589], [4.79, -0.058, 20.875], [5.124, 7.002, 18.686], [-0.148, 1.952, 16.808], [7.456, 8.686, 21.978], [3.675, 1.694, 20.587], [9.889, 6.794, 18.827], [8.925, 5.189, 20.589], [6.201, 1.686, 20.391], [8.6, -0.064, 22.4], [7.24, 2.373, 17.437], [0.872, 5.448, 18.259], [2.207, 8.69, 21.982], [8.492, 6.827, 16.52], [3.351, 3.444, 22.401], [5.181, 4.512, 16.275], [5.042, 3.496, 18.789], [8.6, 3.434, 22.399], [4.789, 3.445, 20.875], [8.604, 6.938, 22.406], [7.452, 1.685, 21.976], [9.326, 9.696, 13.288], [6.361, -0.004, 16.827], [10.102, 8.151, 16.214], [2.204, 1.692, 21.977], [8.979, 3.533, 17.206], [0.908, 3.443, 22.351], [8.926, 8.686, 20.589], [6.222, 8.693, 18.02], [5.237, 2.97, 11.793], [10.044, 6.938, 20.881], [10.04, 3.437, 20.876], [0.955, 8.681, 20.398], [7.455, 5.187, 21.978], [3.358, 1.43, 14.195], [7.363, 1.312, 15.651], [3.356, 6.945, 22.408], [0.0, 8.563, 18.125], [10.296, 3.548, 18.776], [1.624, 7.245, 17.642], [4.95, -0.253, 18.819], [6.203, 8.684, 20.394], [6.163, 6.938, 22.352], [3.278, 3.593, 16.135], [3.662, 1.828, 17.198], [6.158, 3.441, 22.35], [2.204, 5.193, 21.981], [10.397, 8.019, 13.311], [0.951, 1.686, 20.393], [8.647, 2.951, 15.283], [-0.043, 2.024, 14.799], [6.202, 5.188, 20.393], [10.085, 5.238, 16.69], [0.952, 5.186, 20.396], [1.62, 3.077, 15.068], [2.261, 4.092, 17.704], [3.35, -0.056, 22.4], [8.924, 1.685, 20.586], [0.844, 0.302, 14.054], [0.913, 6.937, 22.356], [0.909, -0.058, 22.351], [0.116, -0.048, 18.677], [5.819, 5.217, 18.082], [8.861, 0.3, 14.85], [10.04, -0.063, 20.876], [2.009, 4.234, 12.866], [3.173, 5.361, 15.012], [2.876, 9.227, 14.543], [1.694, 7.326, 15.175], [1.372, 1.815, 18.275], [5.349, 5.888, 14.441], [7.732, 5.168, 17.623], [5.588, 10.179, 12.324], [2.859, 8.17, 11.717], [6.03, 1.788, 14.376]]}, "notes_on_the_results": {"known_limit": "Where our DFT code holds a lanthanide's 4f shell in the core, it uses pslibrary's PAW files with an added f projector. That projector was set by agreement with VASP, so a repeat in VASP isn't wholly independent. "}, "run_times": ["melt and quench of 2 cells with the learned potential PET-MAD, 64 runs (154 atoms): 1,974 to 5,751 s each on 4 vCPUs (AMD EPYC, Intel Xeon).", "r²SCAN relaxation in our DFT code, 128 runs (154 atoms): 101 to 719 s each on 16 vCPUs (AMD EPYC, Intel Xeon).", "HSE06 single point in our DFT code, 4 runs (154 atoms): 476 to 935 s each on 16 vCPUs (AMD EPYC, Intel Xeon)."]}